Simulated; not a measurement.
{"formula": "ZnSiO3", "space_group": "C2/c", "property": "band gap under pressure", "method": {"name": "r²SCAN, from cells of slightly less and more volume with the shape and atoms relaxed, at 0 K", "program": "dft", "known_error": "In our tests of r²SCAN on nine mostly stiff crystals without moments, the gap's dE/d ln V was on average 1.0 eV from the measured one and its dE/dP 7 meV per GPa, though a soft crystal's error per GPa can be many times that."}, "notes": ["The remaining notes are on the crystal's structure and ground state.", "The measured crystal that matches it was made under high pressure, and may be only metastable at normal pressure.", "The gap in r²SCAN is typically 20 to 30% too narrow, by our tests."], "caution": "Some of these results are doubtful; see the notes after them.", "structure": {"cell": {"a": 9.8, "b": 9.204, "c": 5.294, "beta": 111.73}, "sites": [["Zn", "4e", 0, 0.109, 0.25], ["Zn", "4e", 0, 0.7661, 0.25], ["Si", "8f", 0.1976, 0.4154, 0.2334], ["O", "8f", 0.1207, 0.2606, 0.1253], ["O", "8f", 0.1231, 0.0865, 0.644], ["O", "8f", 0.1448, 0.4735, 0.4737]], "relaxed_in": "r²SCAN", "starting_structure": "a calculated one from the Materials Project"}, "values": {"gap_slope_with_pressure_meV_per_GPa": 28.8, "gap_slope_with_log_volume_eV": -1.96, "least_direct_gap_slope_with_log_volume_eV": null, "hydrostatic_bulk_modulus_GPa": 68.1}, "measured": ["Measured: bulk modulus 73.9 GPa (single crystal, single-crystal X-ray P-V data to 1.92 GPa).", "Measured: bulk modulus 75 GPa (clinopyroxene HT-C2/c)."], "ground_state": {"method": "r²SCAN", "program": "dft", "energy_above_hull_meV_per_atom": 28, "band_gap_eV": 4.21, "magnetic_order": "none"}, "notes_on_the_results": {"notes": ["With 2% less and more volume (steps of 0.02 in ln V), and the shape and atoms relaxed, the pressure changes by +1.57 and −1.16 GPa, which is a bulk modulus of 68.1 GPa. Each 1% of volume changes a by 0.50%, b by 0.48% and c by 0.28%, and the angles too.", "The r²SCAN gap changes by +44 meV when squeezed and by −34 meV when stretched, so dE/d ln V is −1.96 eV and dE/dP is 28.8 meV per GPa.", "The least direct gap changes by +13 meV when squeezed and by −2 meV when stretched. Those make no single slope. The squeezed side alone gives a dE/d ln V of −0.67 eV and the stretched side −0.08, and neither counts as a result.", "The remaining notes are on the crystal's structure and ground state.", "The crystal's relaxation began in space group P2_1/c with 40 atoms in the primitive cell, and ended within 0.03 Å of the higher symmetry of space group C2/c."]}, "run_times": {"this_property": ["r²SCAN relaxation in a fixed cell, 9 runs (20 atoms, 175 k-points): from 13 s (1 step) to 27 s (5 steps) on 16 vCPUs (AMD EPYC), summing to 2.7 min.", "r²SCAN single point with band energies, 3 runs (20 atoms): from 6 s (48 k-points, bands at 59 k-points) to 6 s (45 k-points, bands at 61 k-points) on 16 vCPUs (AMD EPYC), summing to 18 s.", "Together these used 49 vCPU-minutes."]}}